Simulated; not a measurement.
{"formula": "SrAg2In3", "space_group": "C2/m", "property": "electric field gradients and quadrupole couplings", "method": {"name": "r²SCAN", "program": "dft", "known_error": "In our tests on 74 crystals, 83 quadrupole couplings of various elements lay typically 10% from the measured ones, and within 25% four times in five, though small ones can be far off."}, "notes": ["The gradients are for atoms at rest. Vzz is the tensor's principal value of largest size. A coupling is the size of eQVzz/h, for the isotope's tabulated quadrupole moment Q (Stone, IAEA, INDC(NDS)-0833, 2021). A site's number counts its element's sites in the structure's order.", "Spin–orbit coupling is left out, which can move the gradients at and beside In. In our tests it moved some heavy elements' by next to nothing, and Bi's in Bi₂Se₃ by over half."], "caution": "Some of these results are doubtful; see the notes after them.", "values": {"sites": {"Sr1": {"Vzz_1e21_V_per_m2": 2.14, "asymmetry": 0.27, "isotope": "87Sr", "quadrupole_coupling_size_MHz": 15.8, "highest_NQR_line_MHz": 2.62}, "Sr2": {"Vzz_1e21_V_per_m2": 1.57, "asymmetry": 0.96, "isotope": "87Sr", "quadrupole_coupling_size_MHz": 11.6, "highest_NQR_line_MHz": 1.78}, "Ag1": {"Vzz_1e21_V_per_m2": 4.02, "asymmetry": 0.18}, "Ag2": {"Vzz_1e21_V_per_m2": -1.04, "asymmetry": 0.59}, "Ag3": {"Vzz_1e21_V_per_m2": -3.09, "asymmetry": 0.16}, "In1": {"Vzz_1e21_V_per_m2": -9.42, "asymmetry": 0.36, "Vzz_axis": "along a (towards a neighbouring Ag)", "isotope": "115In", "quadrupole_coupling_size_MHz": 176, "highest_NQR_line_MHz": 29.0}, "In2": {"Vzz_1e21_V_per_m2": 9.08, "asymmetry": 0.65, "Vzz_axis": "at 79° to its shortest bond (to Ag)", "isotope": "115In", "quadrupole_coupling_size_MHz": 169, "highest_NQR_line_MHz": 27.2}, "In3": {"Vzz_1e21_V_per_m2": -6.82, "asymmetry": 0.21, "Vzz_axis": "along a (towards a neighbouring In)", "isotope": "115In", "quadrupole_coupling_size_MHz": 127, "highest_NQR_line_MHz": 21.1}, "In4": {"Vzz_1e21_V_per_m2": -4.81, "asymmetry": 0.71, "Vzz_axis": "at 75° to its shortest bond (to Ag)", "isotope": "115In", "quadrupole_coupling_size_MHz": 89.7, "highest_NQR_line_MHz": 14.3}, "In5": {"Vzz_1e21_V_per_m2": 4.47, "asymmetry": 0.96, "Vzz_axis": "along b", "isotope": "115In", "quadrupole_coupling_size_MHz": 83.4, "highest_NQR_line_MHz": 12.8}}}, "structure": {"cell": {"a": 18.302, "b": 4.568, "c": 11.27, "beta": 106.5}, "sites": [["Sr", "2a", 0, 0, 0], ["Sr", "4i", 0.1571, 0, 0.7023], ["Ag", "4i", 0.2004, 0, 0.1201], ["Ag", "4i", 0.3561, 0, 0.5385], ["Ag", "4i", 0.4723, 0, 0.218], ["In", "2d", 0, 0.5, 0.5], ["In", "4i", 0.0434, 0, 0.3512], ["In", "4i", 0.2129, 0, 0.3767], ["In", "4i", 0.3308, 0, 0.04], ["In", "4i", 0.3753, 0, 0.8035]], "relaxed_in": "r²SCAN", "starting_structure": "a calculated one from the Alexandria database"}, "ground_state": {"method": "r²SCAN", "program": "dft", "energy_above_hull_meV_per_atom": 29, "magnetic_order": "none"}, "notes_on_the_results": {"notes": ["At In4, a coarser mesh of k-points changes the gradient by 8%.", "At In5, a coarser mesh of k-points changes the gradient by 9%.", "By Löwdin's projections, In1's p orbital along the axis of Vzz holds 0.89 electrons, and the two across it 0.73 each on average; In2's p orbital along the axis of Vzz holds 0.63 electrons, and the two across it 0.80 each on average; In3's p orbital along the axis of Vzz holds 0.84 electrons, and the two across it 0.72 each on average. These counts move charge from anions to cations, so they compare only between sites with like neighbours, and to about 0.03 electron. In our tests an imbalance of under 0.2 electron followed the gradient poorly.", "At Sr1, Sr2, Ag1, Ag2 and Ag3, a coarser mesh of k-points may change the gradient by up to a quarter, or by 0.04 × 10²¹ V/m² where it is small.", "Where the asymmetry is near 1, Vzz's sign and axis say little."]}, "run_times": {"this_property": ["r²SCAN single point with electric field gradients, 2 runs (18 atoms): 31 s (240 k-points) and 48 s (480 k-points) on 16 vCPUs.", "r²SCAN single point (18 atoms, 240 k-points): 35 s on 16 vCPUs (AMD EPYC).", "Together these used 30 vCPU-minutes."]}}